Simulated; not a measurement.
{"formula": "AgAuIn2Se4", "space_group": "I-42m", "property": "electronic permittivity and Born charges", "method": {"name": "HSE06 perturbation theory, with the ions held, on the structure from r²SCAN+rVV10", "program": "dft", "known_error": "In our tests of HSE06 on 19 crystals without moments, the electronic permittivity was typically 2% from the measured one, and at worst 35% too low."}, "notes": ["HSE06, or a U, can also open a gap in a crystal that is really a metal, and an insulator's response then doesn't apply to it.", "The structure's stability wasn't tested in HSE06.", "The remaining notes are on the crystal's structure and ground state.", "The ground state's two gaps alone don't show whether spin–orbit coupling has inverted the bands.", "r²SCAN+rVV10 puts Cu's and Ag's filled d levels too high, so such a compound's gap is typically 0.6 to 1.1 eV too narrow, and can close."], "caution": "Some of these results are doubtful; see the notes after them.", "structure": {"cell": {"a": 5.95, "c": 12.369}, "sites": [["Ag", "2a", 0, 0, 0], ["Au", "2b", 0, 0, 0.5], ["In", "4d", 0, 0.5, 0.25], ["Se", "8i", 0.2481, 0.2481, 0.3755]], "relaxed_in": "r²SCAN+rVV10", "starting_structure": "a calculated one from the Alexandria database"}, "values": {"electronic_permittivity": null, "refractive_index": null, "principal_refractive_indices": null, "birefringence": null, "reflectance_below_the_gap": null, "electronic_polarisability_Å3_per_formula_unit": null, "electronic_permittivity_tensor": null, "born_charges_e": null}, "ground_state": {"method": "r²SCAN+rVV10", "program": "dft", "energy_above_hull_meV_per_atom": 68, "magnetic_order": "none"}, "notes_on_the_results": {"notes": ["The numbers that follow are only as calculated, and are too unsure to count as results. The response to a field didn't converge with the k-points of our usual mesh, and no finer one was run. In HSE06 the least direct gap is under our limit of 0.3 eV, below which the response to a field may not be converged.", "Electronic permittivity ε∞, with the ions held: 9.27 in the plane of a and b and 8.49 along c, with a mean of 9.01. Well below the gap and above the vibrations, the mean gives a refractive index of 3.002, and the birefringence is 0.130, with the lower index for a field along c.", "Born charges in e, as means over directions: Ag +1.53, Au +2.34 (principal values +1.92, +2.55 and +2.55), In +2.83 (principal values +2.39, +3.05 and +3.05), Se −2.38 (principal values −3.29, −2.03 and −1.82).", "The crystal has no gap in r²SCAN+rVV10, and a separate run found one of 0.23 eV in HSE06. Band gap in HSE06, with spin–orbit coupling: 0.20 eV, against 0.23 eV without it.", "Where the gap without exact exchange is narrow or closed, as it is here, HSE06's electronic permittivity can be far off."]}, "run_times": {"this_property": ["HSE06 single point (8 atoms, 36 k-points): 10 s on 16 vCPUs (AMD EPYC).", "HSE06 DFPT permittivity and Born charges with their ground state (8 atoms, 36 k-points): 19 min on 16 vCPUs (Intel Xeon).", "Together these used 5.2 vCPU-hours."]}}